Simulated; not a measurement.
{"formula": "TbFe2Ge2", "space_group": "I4/mmm", "property": "orbital make-up of the electronic states", "method": {"name": "r²SCAN, with Löwdin's projections of the states", "program": "our DFT code", "known_error": "In our tests on 61 crystals, our DFT code and VASP agreed within 0.05 eV on a centre and 1 point on a share nine times in ten, but another choice of orbitals often changes a share by 10 to 60% of itself, and typically moves a centre by 0.1 eV, or by 0.3 for an early metal's d and 0.7 for a metal's p."}, "notes": ["Our DFT code projects the states on free atoms' orbitals, made orthogonal by Löwdin's method, and our own script averages over energy, so counts and shares are approximate.", "A shell's centre is the mean energy of the middle 80% of its filled states, over all its element's atoms, and its marks are the means around their 10% and 90% points. Its count includes its share of the bonds, so a formally empty shell has one too.", "Energies are from the Fermi level, and states are counted down to −12 eV, or −17 for Tb 5d, Ge 4s and Ge 4p. A shell may have gaps between its marks, so its centre is a mean and needn't be a level. Weight in a distant band can pull a mark far out, and the centre too.", "Densities of states are of both spins, and are converged to about 5%, except beside narrow peaks and in dips. Those at the Fermi level are averaged over about 0.1 eV, so beside a steep edge they take in its tail.", "The rest of the states lies in shells that aren't named, such as most elements' outer s, or in no orbital, as between the atoms. Most metals' empty p shells aren't projected on, so their neighbours' counts and shares take in part of that weight.", "The d shell of Tb is wide enough to take in part of the neighbours' states, so its weight in the filled states and at the Fermi level can be too high.", "The remaining notes are on the crystal's structure and ground state.", "Tb is calculated as trivalent, with its 4f electrons held in the core, so their moment and levels are left out. Its PAW file is pslibrary's, regenerated with an added f projector that was set by agreement with VASP.", "r²SCAN can give a metal moments that are too large, or that the real one lacks, and can choose the wrong order."], "values": {"filled_shells": {"Tb 5d": {"electrons_per_atom": 2.3, "centre_eV": -2.77, "lower_mark_eV": -8.5, "upper_mark_eV": -0.5}, "Fe 3d": {"electrons_per_atom": 6.7, "centre_eV": -2.75, "lower_mark_eV": -4.4, "upper_mark_eV": -0.7}, "Ge 4s": {"electrons_per_atom": 1.4, "centre_eV": -9.39, "lower_mark_eV": -11.0, "upper_mark_eV": -5.1}, "Ge 4p": {"electrons_per_atom": 3.2, "centre_eV": -3.38, "lower_mark_eV": -6.2, "upper_mark_eV": -1.1}}, "states_at_the_fermi_level_per_eV_per_atom": 0.32, "mean_states_per_eV_per_atom_in_ranges_from_the_fermi_level": {"−1.5 to 0 eV": 0.71, "−0.3 to 0 eV": 0.49, "0 to 0.3 eV": 0.27, "0 to 1.5 eV": 0.66}, "shares_at_the_fermi_level_percent": {"Fe 3d": 52, "Tb 5d": 22, "Ge 4p": 19, "Ge 4s": 2, "the rest": 6}, "states_at_the_fermi_level_per_eV_per_atom_of_its_element": {"Tb 5d": 0.35, "Fe 3d": 0.42, "Ge 4s": 0.015, "Ge 4p": 0.15}}, "structure": {"cell": {"a": 3.923, "c": 10.87}, "sites": [["Tb", "2a", 0, 0, 0], ["Fe", "4d", 0, 0.5, 0.25], ["Ge", "4e", 0, 0, 0.3855]], "relaxed_in": "r²SCAN", "starting_structure": "a calculated one from the Materials Project"}, "ground_state": {"method": "r²SCAN", "program": "our DFT code", "energy_above_hull_meV_per_atom": 0, "magnetic_order_without_4f_moments": "ferromagnetic"}, "notes_on_the_results": {"notes": ["Within 1.5 eV of the Fermi level the density of states, per eV and atom and averaged over about 0.1 eV, is highest (1.29) at +1.15 eV. Within 1.5 eV of the Fermi level it is lowest (0.25) at +0.20 eV."]}, "run_times": {"this_property": ["Our DFT code, r²SCAN single point with density of states (5 atoms, 10×10×10 k-mesh, 18×18×18 k-mesh for the density of states, spin-polarised): 27 s on 16 vCPUs (AMD EPYC)."]}}